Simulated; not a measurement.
{"formula": "HfZr3CN3", "space_group": "Pm-3m", "property": "electric field gradients and quadrupole couplings", "method": {"name": "r²SCAN", "program": "dft", "known_error": "In our tests on 74 crystals, 83 quadrupole couplings of various elements lay typically 10% from the measured ones, and within 25% four times in five, though small ones can be far off."}, "notes": ["The gradients are for atoms at rest. Vzz is the tensor's principal value of largest size. A coupling is the size of eQVzz/h, for the isotope's tabulated quadrupole moment Q (Stone, IAEA, INDC(NDS)-0833, 2021).", "Spin–orbit coupling is left out, which can move the gradients at and beside Hf. In our tests it moved some heavy elements' by next to nothing, and Bi's in Bi₂Se₃ by over half."], "caution": "Some of these results are doubtful; see the notes after them.", "values": {"sites": {"Hf": {"Vzz_1e21_V_per_m2": 0.0}, "Zr": {"Vzz_1e21_V_per_m2": -8.67, "asymmetry": 0.0, "isotope": "91Zr", "quadrupole_coupling_size_MHz": 36.9, "highest_NQR_line_MHz": 11.1}, "C": {"Vzz_1e21_V_per_m2": 0.0}, "N": {"Vzz_1e21_V_per_m2": 0.82, "asymmetry": 0.0, "Vzz_axis": "along ⟨100⟩ (towards a neighbouring Hf)", "isotope": "14N", "quadrupole_coupling_size_MHz": 0.403, "highest_NQR_line_MHz": 0.302}}}, "structure": {"cell": {"a": 4.602}, "sites": [["Hf", "1a", 0, 0, 0], ["Zr", "3c", 0, 0.5, 0.5], ["C", "1b", 0.5, 0.5, 0.5], ["N", "3d", 0.5, 0, 0]], "relaxed_in": "r²SCAN", "starting_structure": "a calculated one, made by putting other elements into a structure from the Materials Project or the Crystallography Open Database and relaxing it with the learned potential PET-OMat"}, "ground_state": {"method": "r²SCAN", "program": "dft", "energy_above_hull_meV_per_atom": 30, "magnetic_order": "none"}, "notes_on_the_results": {"notes": ["Among the atoms of N, Vzz lies along 3 different directions.", "By Löwdin's projections, N's p orbital along the axis of Vzz holds 1.42 electrons, and the two across it 1.42 each on average. These counts move charge from anions to cations, so they compare only between sites with like neighbours, and to about 0.03 electron. In our tests an imbalance of under 0.2 electron followed the gradient poorly.", "At Zr, a coarser mesh of k-points may change the gradient by up to a quarter, or by 0.04 × 10²¹ V/m² where it is small."]}, "run_times": {"this_property": ["r²SCAN single point with electric field gradients, 2 runs (8 atoms): 11 s (2,048 k-points) and 18 s (4,394 k-points) on 4 vCPUs (AMD EPYC).", "r²SCAN single point (8 atoms, 11×11×11 k-mesh): 10 s on 4 vCPUs (AMD EPYC).", "Together these used 2.6 vCPU-minutes."]}}